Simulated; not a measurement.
{"formula": "ZnIn5Se8", "space_group": "F-43m", "property": "optical response and colour of a metal", "method": {"name": "r²SCAN+rVV10", "program": "dft", "known_error": "In our tests on 21 metals, its reflectance near 633 nm missed the measured one by 4 percentage points in the median, but by 19 to 28 in copper, TiN and AuAl₂, and in an earlier test by 38 in VN."}, "notes": ["The spectrum is that of independent particles, without local fields or spin–orbit coupling. The free electrons' damping isn't calculated, but taken as 0.1 eV. The transitions between bands are smeared by 0.1 eV, and their lifetimes, which would smooth peaks and dips, are left out.", "A reflectance is a flat surface's at normal incidence, and the colour is that of its mirror reflection in daylight. They and ε are means over polarisations. The film is free-standing and has that mean ε, and the sunlight is AM1.5G. The sphere is far smaller than the wavelength, and a value for a range is a mean over photon energy.", "The lowest plasmon is taken as the first energy at which ε₁ rises through zero with an ε₂ under 2, or under 5 if that zero is sharp. The strongest peak of energy loss can lie far higher."], "values": {"unscreened_plasma_energy_of_free_electrons_eV": 2.87, "lowest_plasmon_eV": 1.09, "interband_onset_eV": null, "width_of_clear_window_above_plasmon_eV": 1.07, "reflectance_percent": {"450 nm": 30, "550 nm": 25, "633 nm": 22, "650 nm": 21}, "permittivity_at_633_nm": {"ε1": 7.8, "ε2": 0.52}, "interband_ε2": {"0.5 eV": 6.4, "0.75 eV": 0.26, "1 eV": 0.3, "1.25 eV": 0.0, "1.5 eV": 0.0, "2 eV": 0.6, "3 eV": 5.0, "5 eV": 10}, "colour_CIELAB": {"L*": 57, "a*": -1, "b*": -8, "C*": 8}, "sunlight_absorbed_by_an_opaque_piece_percent": 70, "daylight_through_a_10_nm_film_percent": 75, "absorption_of_a_small_sphere_in_water_um2_per_um3": {"400 to 700 nm": 3.0, "700 to 1350 nm": 7.0}, "mean_interband_ε2_from_800_to_2500_nm": 0.75}, "structure": {"cell": {"a": 11.309}, "sites": [["Zn", "4a", 0, 0, 0], ["In", "4c", 0.25, 0.25, 0.25], ["In", "16e", 0.6279, 0.6279, 0.6279], ["Se", "16e", 0.3834, 0.3834, 0.3834], ["Se", "16e", 0.8719, 0.8719, 0.8719]], "relaxed_in": "r²SCAN+rVV10", "starting_structure": "a calculated one from the Alexandria database"}, "ground_state": {"method": "r²SCAN+rVV10", "program": "dft", "energy_above_hull_meV_per_atom": 45, "magnetic_order": "none"}, "notes_on_the_results": {"notes": ["With the transitions between bands, the lowest plasmon lies at 1.09 eV, where the mean ε₁ rises through zero and ε₂, with the free electrons' part, is 0.72.", "Up to 8 eV, the mean ε₂ of the transitions between bands has local peaks of 14 at 4.0 eV, 11 at 5.2 eV and 11 at 5.8 eV. It is already over 1 at 0.3 eV, the lowest energy that is looked at, so no onset is given. But it falls under 1 higher up. Counting only energies below 5 eV, it stays there longest from 0.68 eV, and that stretch ends at 2.16 eV. It stays under 1 from the plasmon up to 2.16 eV, which is a clear window of 1.07 eV.", "Between 0.5 and 5 eV, a small sphere of it in water absorbs with its most prominent peak at 0.91 eV, where its cross-section for each volume is 65 μm² per μm³ and ε is −3.5 + 1.5i. The sphere's plasmon needs ε₁ near −3.5 and a small ε₂."]}, "run_times": {"this_property": ["r²SCAN+rVV10 single point with independent-particle optics (14 atoms, 6×6×6 k-mesh, 207 bands, k·p interpolation between the k-points): 2.2 min on 4 vCPUs (Intel Xeon)."]}}